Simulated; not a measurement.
{"formula": "Ba4AgAuO6", "space_group": "Cmcm", "property": "spin–orbit splittings at the band edges", "method": {"name": "r²SCAN with spin–orbit coupling", "program": "dft", "known_error": "In our tests on 11 semiconductors with no atom heavier than tellurium, r²SCAN's split-off energies were typically 5% under the measured ones (in Carrier and Wei, arXiv:cond-mat/0403409), while its gaps are usually too narrow, and its spin splittings have had only one test against measurement (Sakano et al., arXiv:1205.3005)."}, "notes": ["The bands, and so the gap, were made self-consistent with spin–orbit coupling, with no atom moved.", "The crystal has an inversion, which with time reversal keeps every level twofold, so no band's spins are split.", "Coordinates of k are in the reciprocal axes of the conventional cell.", "The remaining notes are on the crystal's structure and ground state.", "r²SCAN puts Cu's and Ag's filled d levels too high, so such a compound's gap is typically 0.8 to 1.5 eV too narrow, and can close."], "values": {"r²SCAN_gap_without_the_coupling_eV": 2.22, "r²SCAN_gap_with_the_coupling_eV": 2.24, "valence_top_at": "near k = (0, 0.25, 0)", "conduction_bottom_at": "near k = (1, 0, 0.42)", "valence_spin_splitting_meV": 0, "valence_spin_splitting_coefficient_α_eV_Å": 0, "conduction_spin_splitting_meV": 0, "conduction_spin_splitting_coefficient_α_eV_Å": 0}, "structure": {"cell": {"a": 13.258, "b": 5.807, "c": 11.431}, "sites": [["Ag", "4c", 0, 0.4052, 0.25], ["Ba", "8e", 0.3536, 0, 0], ["Ba", "8g", 0.1457, 0.9338, 0.25], ["Au", "4a", 0, 0, 0], ["O", "8e", 0.1538, 0, 0], ["O", "8f", 0, 0.27, 0.6089], ["O", "8g", 0.1598, 0.4022, 0.25]], "relaxed_in": "r²SCAN", "starting_structure": "a measured one from the Crystallography Open Database"}, "ground_state": {"method": "r²SCAN", "program": "dft", "energy_above_hull_meV_per_atom": 0, "magnetic_order": "none"}, "notes_on_the_results": {"notes": ["Without the coupling, neither edge is a threefold level that lies clear of the other bands, so no split-off energy is given."]}, "run_times": {"this_property": ["r²SCAN+SOC single point with band energies (24 atoms, 24 k-points, with a search for the band edges over many further k-points): 33 s on 16 vCPUs (AMD EPYC)."]}}